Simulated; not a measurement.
{"formula": "V2MoO8", "space_group": "C2/m", "property": "relaxed structure and formation energy", "method": {"name": "r²SCAN", "program": "dft", "known_error": "On oxides and halides in our tests, it missed measured formation enthalpies by 0.07 eV per atom and volumes by 1% on average. Its competing phases and elements may have used one too. Put on one zero, their energies agreed within 0.13 meV per atom in nine of ten, but about one magnetic run in fifty ended in another state."}, "notes": ["A learned potential took the relaxation's first steps, and DFT finished it. No distortion of lower symmetry was looked for, except any that an order of spins or orbitals brings, so the crystal may be unstable against one.", "The hull is built from a list of measured and predicted phases of these elements, in the same method. Most of those were relaxed by a learned potential and then loosely by DFT, which in a few left the potential's cell as it was.", "In our tests the cohesive energies of 22 transition metals missed by 0.4 eV per atom on average, and a compound carries its elements' errors in proportion.", "A label such as O1 counts that element's sites, in the structure's order.", "The formation energy is relative to bcc V, bcc Mo and O₂ molecules.", "A real form can lie above another if it is made at high pressure or temperature. DFT can also misrank two forms, as r²SCAN puts rutile above anatase, and hcp Co above bcc."], "caution": "Some of these results are doubtful; see the notes after them.", "structure": {"cell": {"a": 19.188, "b": 3.71, "c": 3.857, "beta": 90.21}, "sites": [["V", "4i", 0.1896, 0, 0.0909], ["Mo", "2a", 0, 0, 0], ["O", "2b", 0, 0.5, 0], ["O", "2c", 0, 0, 0.5], ["O", "4i", 0.0987, 0, 0.0044], ["O", "4i", 0.189, 0, 0.5025], ["O", "4i", 0.2913, 0, 0.9935]], "relaxed_in": "r²SCAN", "before_relaxation": {"source": "a calculated one from the Materials Project", "space_group": "C2/m", "cell": {"a": 19.519, "b": 3.776, "c": 3.909, "beta": 90.14}, "sites": [["V", "4i", 0.1898, 0, 0.0883], ["Mo", "2a", 0, 0, 0], ["O", "2b", 0, 0.5, 0], ["O", "2c", 0, 0, 0.5], ["O", "4i", 0.0987, 0, 0.0055], ["O", "4i", 0.1886, 0, 0.5063], ["O", "4i", 0.2909, 0, 0.9924]]}}, "values": {"formation_energy_eV_per_atom": -2.255, "energy_above_hull_meV_per_atom": 74, "cohesive_energy_eV_per_atom": 5.68, "band_gap_eV": 0.11, "gap_is_direct": false, "least_direct_gap_eV": 1.08, "density_g_per_cm3": 3.94, "volume_Å3_per_atom": 12.48, "magnetic_order": "none", "dimensions_of_bonding": 3, "is_polar": false, "nearest_neighbours_Å": {"V–O": 1.59, "Mo–O": 1.85}, "neighbours": {"V": "6 O (5 at 1.59 to 1.99 and 1 at 2.27 Å) [VO₆ octahedron, uneven bonds, angles 77 to 102°]", "Mo": "6 O (2 at 1.85, 2 at 1.89 and 2 at 1.93 Å) [MoO₆ octahedron]", "O1 and O2": "2 Mo at 1.85 to 1.93 Å (180° apart)", "O3": "1 V at 1.77 Å and 1 Mo at 1.89 Å (V–O–Mo 170°)", "O4": "2 V at 1.59 and 2.27 Å (179° apart)", "O5": "3 V (2 at 1.92 and 1 at 1.99 Å)"}, "shortest_distances_of_other_pairs_Å": {"V–V": 3.05, "V–Mo": 3.65, "Mo–Mo": 3.71}, "lowest_mixture_of_other_formulas": [{"formula": "V2O5", "space_group": "P4/n", "share_of_atoms": 0.636, "formation_energy_eV_per_atom": -2.478, "structure_is_from": "our own calculations"}, {"formula": "MoO3", "space_group": "P2_1/c", "share_of_atoms": 0.364, "formation_energy_eV_per_atom": -2.069, "structure_is_from": "the Materials Project"}], "energy_above_that_mixture_meV_per_atom": 74}, "measured": ["Measured on V2MoO8 (Cmm2): volume 13.18 Å³/atom (diffraction)."], "notes_on_the_results": {"notes": ["With a gap as narrow as this crystal's, r²SCAN can put the wrong valley lowest, as it does in Ge.", "Through its 6 O, V shares edges with 2 V, and corners with 4 V (V–O–V 150 to 179°) and 1 Mo. Through its 6 O, Mo shares corners with 2 V and 4 Mo (Mo–O–Mo 180°).", "Another structure of this formula, one from the Materials Project in space group Cm, lies 48 meV per atom below the crystal. That structure has a formation energy of −2.303 eV per atom and 13.3 Å³ per atom, and is listed with 11 atoms in its primitive cell. On its own mesh of k-points, that structure's gap is 1.4 eV in r²SCAN.", "The V₂O₅ in the mixture lies 12 meV per atom below a measured form, which is in space group Pmmn (COD 2020756).", "The MoO₃ in the mixture lies 28 meV per atom below a measured form, which is in space group Pnma (COD 9014987).", "The relaxed crystal is itself among the listed phases, one from the Materials Project, and the Materials Project or the COD lists a sample in its space group.", "No lower state came from starting with parallel or opposed spins.", "The band gap is indirect, from the zone-boundary point k = (0.5, 0.5, −0.5) to the zone-boundary point k = (1, 0, 0). The least direct gap lies at the zone-boundary point k = (1, 0, 0). Here k is in the reciprocal axes of the conventional cell.", "In r²SCAN, a gap as narrow as this crystal's is often half the real one, or less."]}, "run_times": {"relaxation_and_ground_state": ["r²SCAN single point, 7 runs (11 atoms): from 7 s (80 k-points, light settings) to 14 s (320 k-points) on 4 vCPUs (AMD EPYC), summing to 71 s.", "r²SCAN relaxation (11 atoms, 280 k-points, 6 steps): 11 s on 16 vCPUs (AMD EPYC).", "r²SCAN single point with band energies (11 atoms, 160 k-points, bands at 222 k-points): 9 s on 16 vCPUs (AMD EPYC).", "r²SCAN single point with band energies (11 atoms, 160 k-points, bands at 12 k-points): 9 s on 4 vCPUs (AMD EPYC).", "Together these used 11 vCPU-minutes."]}}